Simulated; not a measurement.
{"step": "Ti(NH2)(HI)I* → Ti(NH2)I* + HI*", "face": "TiN(100)", "about": "Part of a network of reactions for the thermal atomic layer deposition of TiN on itself. The slab was cut from the crystal at rev-vdW-DF2's lattice (a = 4.230 Å), and is 6.4 Å thick, with its lowest 50% of atoms held and N and Ti outermost. In rev-vdW-DF2 it had the lowest surface energy of 6 endings with the film's own formula, of 6 low-index faces that aren't polar, each in its smallest cell. In rev-vdW-DF2's tests of this slab with Cl, CO and an adatom, a finer k-mesh than the energies' moved an energy of adsorption by up to 0.03 eV (1.4%), a wider cell (where the site was the same) by 0.010 eV (0.5%), and more held layers by 0.12 eV (6.2%), where the percentages are of those energies' mean size. Its low work function can bring the program's warning of density in the vacuum, but 7.5 Å more vacuum moved the energies of NH₃, NH₂ and Br by under 0.001 eV (0.1% of their binding). Vibrations are taken on a rigid slab, so by the reduced mass the stretch of a bond to one of its N, other than H's, can be a quarter or more too low.", "method": "Plane-wave PAW DFT in our DFT code. rev-vdW-DF2 made the structures and vibrations, from starts that learned potentials proposed, and r²SCAN+rVV10, optB88-vdW and RPBE are single points on those structures. optB88-vdW is close kin to rev-vdW-DF2, so their agreement shows little, and RPBE has no dispersion, so it binds large fragments too weakly. A star marks what is adsorbed. Each fragment is alone in its cell on a clean face, where a film that grows is crowded and rough. Energies are electronic, with no zero-point energy unless they say so. The slab is Ti48N48, with its lowest 48 atoms held, in a cell of 1.07 nm² by 25 Å, with a dipole correction. Its k-mesh is 2×2 shifted for structures and 3×3 for energies, which are extrapolated from a Gaussian smearing of 0.2 eV. Each energy had a search for lower electronic states. rev-vdW-DF2's also tested for a magnet, and the other methods have spin only where it found one. Wavenumbers are with the slab held still, so by the reduced mass the stretch of a bond to one of its atoms is too low, by up to about half where that atom is much the lighter. Reactants and products are each at their lowest found, and apart, from runs that aren't among those timed here. Atoms count as bonded within 1.22 times the sum of their covalent radii plus 0.1 Å, and hollows of different stacking aren't told apart.", "search": "The learned potential PET-MAD began 18 scans and 40 guesses with the bonds half made, and refined the lowest, which it also tried at 24 other places. Another learned potential climbed from 32 copies of the lowest tops. DFT tried 4 of the lowest paths, and a lower one may exist. Moves between sites and conformers are taken to be faster than the step. One calculator jumped between all these structures, which is the likely cause of any warning on its trajectory's energy.", "known_errors": ["Against 15 barriers of small molecules on Ru, Rh, Ir and NiAl, derived from measurements (three are those of functionals that match molecular beams, one of them RPBE), the mean absolute error was 0.41 eV (46% of the mean size) in rev-vdW-DF2, 0.50 (55%) in r²SCAN+rVV10, 0.35 (39%) in optB88-vdW and 0.16 (18%) in RPBE. On average rev-vdW-DF2 put the 7 from the gas 0.56 eV (77%) too low, the 5 splittings on the surface 0.29 eV (31%) too low and the 3 recombinations 0.28 eV (22%) too high. In rev-vdW-DF2, 29 differences between them of over 0.2 eV (0.87 on average) were 58% off, and 86% had the right sign. So rev-vdW-DF2 missed our pass mark (0.2 eV and 25%, with differences under 50% off and 85% right in sign). RPBE met it. Trends between faces are barely tested. No measured case had a halogen, a precursor or a large ligand, or was on Mo or a silicide.", "In all 26 whole reactions that were checked against tabulated enthalpies (of metal halides, carbonyls and RuO₄), all four methods put the way from the gaseous precursor to the film too far uphill, by a mean 1.6 to 1.9 eV a molecule (47% to 57% of the mean size). Their spread doesn't show this error, and how it's shared among the steps is unknown.", "A random 162 steps were searched again on PET-MAD alone, about three times as hard and from another seed. In rev-vdW-DF2 its top was over 0.1 eV lower (about 14% of a typical barrier) in 24, and that much higher in 11. Only 10 of the lower ones were converged saddles that lead to the products, and those were at most 0.5 eV lower.", "As a test of the program alone, VASP made r²SCAN+rVV10 single points on the same structures for 1099 steps of smaller fragments without spin. Its barriers differed from our DFT code's by a mean 0.004 eV (0.6% of their mean size), and by at most 0.03."], "outcome": "The top is a saddle that was converged on DFT's forces, with a negative curvature along its mode. DFT relaxations from its two sides gave the structures before and after it. Those could stop at 0.05 eV/Å, so either may be a shelf and no true minimum.", "top_above_the_reactants_eV": {"rev-vdW-DF2": 0.12, "r²SCAN+rVV10": 0.12, "optB88-vdW": 0.11, "RPBE": 0.13, "range": "0.02 eV, 17% of their mean size (0.01 eV without RPBE)"}, "reaction_energy_eV": {"rev-vdW-DF2": 0.21, "r²SCAN+rVV10": 0.2, "optB88-vdW": 0.21, "RPBE": 0.2, "range": "0.01 eV, 5% of their mean size (0.01 eV without RPBE)", "signs": "agree"}, "rates": {"about": "By transition-state theory, at kT/h over the highest in free energy of the top and the two sides, with no tunnelling, diffusion or count of equivalent paths. Where two fragments meet, a constant is per site, and is to be multiplied by both coverages. The adsorbate's atoms vibrate harmonically on a rigid slab, with imaginary modes and those under 50 cm⁻¹ raised to that, which understates the entropy of what is loosely bound.", "°C": [200, 300, 400], "forward": {"rev-vdW-DF2_zero_point_change_to_the_top_eV": 0.0, "rev-vdW-DF2_prefactor_over_the_top_at_300_°C_per_s": "4.5e+12", "log10_rate_constant_per_s": {"rev-vdW-DF2": [11.1, 11.6, 11.8], "r²SCAN+rVV10": [11.2, 11.6, 11.8], "optB88-vdW": [11.2, 11.7, 11.9], "RPBE": [11.2, 11.6, 11.7], "range": [0.1, 0.1, 0.2], "range_without_RPBE": [0.1, 0.1, 0.1]}}, "backward": {"rev-vdW-DF2_zero_point_change_to_the_top_eV": -0.02, "rev-vdW-DF2_prefactor_over_the_top_at_300_°C_per_s": "1.2e+12", "log10_rate_constant_per_s": {"rev-vdW-DF2": [13.0, 13.0, 12.9], "r²SCAN+rVV10": [13.0, 13.0, 12.9], "optB88-vdW": [13.0, 13.1, 12.9], "RPBE": [13.0, 12.9, 12.8], "range": [0.0, 0.2, 0.1], "range_without_RPBE": [0.0, 0.1, 0.0]}}}, "in_rev-vdW-DF2": {"apart": {"Ti(NH2)(HI)I*": "Ti to 1 N and 4 Ti; I to 1 Ti; N to 1 Ti", "Ti(NH2)I*": "Ti to 1 N and 4 Ti; I to 1 Ti; N to 1 Ti", "HI*": "I to 1 Ti"}, "along_the_path": {"before": {"eV_against_the_top_on_the_structures_mesh": -0.13, "parting_Ti1–I2_Å": 2.79, "bonded": "Ti to 1 N and 4 Ti; I to 1 Ti; N to 1 Ti"}, "top": {"eV_against_the_top_on_the_structures_mesh": 0.0, "parting_Ti1–I2_Å": 3.47, "bonded": "Ti to 1 N and 4 Ti; I to 1 Ti; N to 1 Ti"}, "after": {"eV_against_the_top_on_the_structures_mesh": -0.05, "parting_Ti1–I2_Å": 4.28, "bonded": "Ti to 1 N and 4 Ti; I to 1 Ti (×2); N to 1 Ti"}}, "at_the_top": {"bonds_to_the_slab_Å": {"Ti1–N(s)": [1.9], "Ti1–Ti(s)": [2.85, 2.89, 3.05, 3.12], "I4–Ti(s)": [3.06], "N5–Ti(s)": [2.22]}, "own_bonds_Å": {"I2–H3": 1.71, "Ti1–I4": 2.68, "Ti1–N5": 2.01, "N5–H6": 1.02, "N5–H7": 1.02}, "bader_charge_e": -0.17, "bader_charges_e": {"Ti1": 1.23, "I2": -0.09, "H3": -0.12, "I4": -0.61, "N5": -1.29, "H6": 0.35, "H7": 0.35}, "work_function_eV": {"clean": 3.17, "with_it": 3.67}, "d_band_centre_of_the_bonded_atoms_when_clean_eV": 0.79, "largest_move_of_a_slab_atom_Å": 0.15, "wavenumbers_cm-1": "26i 31 32 45 55 79 91 161 216 270 276 303 355 468 548 572 613 1451 1684 3353 3445", "structure_Å": "Ti1 0.00 0.00 1.92; I2 -1.59 2.83 3.15; H3 -2.44 3.60 4.42; I4 2.44 0.30 2.99; N5 -1.88 -0.66 2.18; H6 -2.04 -1.63 2.48; H7 -2.54 -0.05 2.68; Ti(s) -0.30 2.01 -0.08; Ti(s) 2.29 0.27 -0.07; Ti(s) -2.04 -0.60 -0.03; Ti(s) 0.56 -2.31 -0.10; N(s) 0.13 -0.15 0.03"}}, "notes": ["In rev-vdW-DF2, r²SCAN+rVV10, optB88-vdW, RPBE the top lies below the reactants or the products, so the barrier is only the rise to the higher of those."], "run_times": ["a search for a fragment's poses with the learned potential PET-MAD (103 atoms): 576 s on 16 vCPUs (Intel Xeon).", "a search for a step's saddles with the learned potential PET-MAD (103 atoms): 624 s on 16 vCPUs (Intel Xeon).", "rev-vdW-DF2 search for a saddle and its ends in our DFT code, with the learned potential PET-MAD choosing the steps, 2 runs (103 atoms): 596 to 2,074 s each on 16 vCPUs (Intel Xeon).", "rev-vdW-DF2 relaxation of a slab in our DFT code (96 atoms): 72 s on 16 vCPUs (Intel Xeon).", "rev-vdW-DF2 single point on a slab in our DFT code, with a search for lower electronic states, 3 runs (96 to 103 atoms): 53 to 775 s each on 16 vCPUs (AMD EPYC, Intel Xeon).", "r²SCAN+rVV10 single point on a slab in our DFT code, with a search for lower electronic states, 2 runs (96 to 103 atoms): 141 to 411 s each on 16 vCPUs (AMD EPYC, Intel Xeon).", "optB88-vdW single point on a slab in our DFT code, with a search for lower electronic states, 2 runs (96 to 103 atoms): 53 to 118 s each on 16 vCPUs (AMD EPYC, Intel Xeon).", "RPBE single point on a slab in our DFT code, with a search for lower electronic states, 2 runs (96 to 103 atoms): 53 to 125 s each on 16 vCPUs (AMD EPYC, Intel Xeon).", "searches for saddles and their ends with a learned potential, and not DFT (103 atoms): 20 s on one shared H100.", "rev-vdW-DF2 force constants of an adsorbate by finite differences in our DFT code, 2 runs (103 atoms): 361 to 697 s each on 16 vCPUs (AMD EPYC, Intel Xeon)."]}